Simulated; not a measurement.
{"formula": "BiCu3S3", "space_group": "P2_12_12_1", "property": "point defect", "of": {"defect": "Bi vacancy"}, "method": {"name": "r²SCAN supercell at one k-point, searched from several starting structures in PBEsol, corrected for its size, and set against HSE06's band edges", "program": "VASP 6.6.1, with our DFT code for the band edges and the permittivity, and pydefect 0.10.1 for the correction"}, "notes": ["Charges from +1 to −3 were calculated, in a supercell of 56 atoms whose images lie 10.2 Å apart. There, at one mean-value k-point, away from Γ, VASP relaxed 24 defect structures with PBEsol, and then, with r²SCAN, the best at each charge that the defect held. A relaxation stops, often at its first step in the second functional, once it is predicted to gain under 4 meV more in the first or 8 meV in the second, and that gain is counted. One that runs out of steps may have up to 50 meV left. The size correction (after Kumagai and Oba) uses a static permittivity of 12.9 to 15.9 by axis.", "The remaining notes are on the crystal's structure and ground state.", "r²SCAN puts Cu's and Ag's filled d levels too high, so such a compound's gap is typically 0.6 to 1.1 eV too narrow, and can close.", "With spin–orbit coupling a gap in r²SCAN is usually too narrow, so it needn't be nearer the real one than the gap without."], "caution": "Some of these results are doubtful; see the notes after them.", "structure": {"cell": {"a": 6.659, "b": 7.73, "c": 10.46}, "sites": [["Bi", "4a", 0.1232, 0.1961, 0.263], ["Cu", "4a", 0.0256, 0.5599, 0.5417], ["Cu", "4a", 0.0645, 0.1734, 0.5962], ["Cu", "4a", 0.1282, 0.3637, 0.9145], ["S", "4a", 0.0932, 0.8088, 0.4271], ["S", "4a", 0.1019, 0.8271, 0.0585], ["S", "4a", 0.118, 0.5514, 0.7491]], "relaxed_in": "r²SCAN", "starting_structure": "a measured one from the Crystallography Open Database"}, "values": {"host_band_gap_eV": 1.71, "stable_charges": null, "transition_levels": [{"charges": "+1/-1", "above_valence_band_eV": null, "below_conduction_band_eV": null}, {"charges": "-1/-3", "above_valence_band_eV": null, "below_conduction_band_eV": null}], "formation_energy_with_fermi_level_at_valence_band_top_eV": {"+1": 2.0, "0": 2.63, "-1": null, "-2": 3.92, "-3": 4.4}, "formation_energy_with_fermi_level_in_mid_gap_eV": null, "growth_for_these_energies": {"favours_the_defect": "most", "chemical_potentials_from_elements_at_0_K_eV": {"Bi": -0.11}, "in_equilibrium_with": ["the phases into which the crystal would decompose, in its place", "elemental Cu", "solid Cu₃S₂ (structure by analogy)", "solid BiCuS₂ from the Materials Project"]}}, "ground_state": {"method": "r²SCAN", "program": "our DFT code", "energy_above_hull_meV_per_atom": 12, "magnetic_order": "none"}, "notes_on_the_results": {"notes": ["Aligned by the mean electrostatic potential, HSE06's valence-band top lies 0.70 eV below r²SCAN's, and its conduction-band bottom level with r²SCAN's, whose gap is 1.00 eV with the supercell's settings. These values leave out spin–orbit coupling, which narrows the ground state's gap by 0.38 eV. Unless it is said below, a deep level stays put while those edges move, so its depth changes by that edge's shift.", "At a charge of −3, its 3 nearest S (at first 2.60 Å away) move by up to 0.4 Å outwards and 0.1 Å inwards. At a charge of −1, one S atom nearby moves 1.3 Å towards the site, and then has 2 Cu at 2.20 to 2.27 Å and 1 S at 2.31 Å, while one other S atom moves 0.7 Å away from the site. At a charge of +1, one S atom nearby moves 2.1 Å towards the site, and then has 2 S at 2.15 Å.", "These energies put the crystal 12 meV per atom above its competing phases of other formulas, which is within the functional's error, so it is taken as level with them, which narrows the chemical potentials' range or fixes them.", "The following capture's numbers are only for information, and aren't settled, since the energy of one of its two charges isn't. At a charge of −2 the defect can capture a hole from the valence-band top, which frees 0.97 eV. Its luminescence isn't settled, since with the atoms held the charge of −1 came out below its relaxed state, so these numbers are only for information. The relaxation is −0.53 eV within the cell, and −0.47 eV with the correction for its size, which would put the emission's peak at 1.44 eV. This capture is at the level (−1/−2), 0.97 eV above the valence-band top and 0.74 eV below the conduction-band bottom. That isn't among the levels above, since the state at a charge of −2 misses being stable by 0.25 eV where it comes nearest. In that state, with one unpaired electron and 50% of the atoms' spin on three Cu and two S, its 3 nearest S (at first 2.60 Å away) move by up to 0.4 Å outwards.", "At a charge of +1 and 0 at least one starting structure didn't settle, or rearranged the whole cell, and is left out. At a charge of −1 or above, the vacancy's holes can bond the anions around it in many ways. So further starting structures brought those anions together, or moved one towards the empty site. The most promising new structures, if any, were also relaxed in r²SCAN, and count where it finds them clearly lower. A still lower one isn't ruled out.", "These further numbers aren't settled. At a charge of −2 the search for a trapped hole found one that is bound by 0.71 eV, but only 19% of it lies on its leading atom. The distortion that traps the hole costs 0.20 eV, so that its light would peak at 0.80 eV.", "At a charge of −1 the search missed a lower structure, that of the next charge, so its energy and levels aren't settled. That charge may be the lowest in mid-gap, so the energy there isn't settled.", "These numbers aren't settled, and are only for information. The charges that came out stable are +1, −1 and −3. With the Fermi level at the valence-band top, the formation energy came out at 2.95 eV at a charge of −1. Counted from the valence-band top, the runs put the level (+1/−1) at 0.47 eV and the level (−1/−3) at 0.72 eV. In mid-gap the formation energy came out at 1.84 eV.", "With the Fermi level less than 0.24 eV below the conduction-band bottom its energy is below zero, so it would form until it had pushed the Fermi level back.", "The size correction reaches 1.9 eV, so the energy at a charge of −3 is less sure. Only the nearest neighbours are listed, so longer bonds may be left out.", "The remaining notes are on the crystal's structure and ground state.", "The ground state's band edges weren't searched for again with spin–orbit coupling, so its gap with that may be too wide."], "on_the_method": {"known_error": "This sort of defect wasn't checked systematically, but donors' levels deeper than 0.1 eV were 0.4 eV from measured ones on average, and anion vacancies' 0.6 eV; formation energies were 0.5 eV off for Schottky and Frenkel pairs, nearly all in halides, and a like calculation of neutral oxygen vacancies was 0.8 eV off."}}, "run_times": {"this_property": ["Our DFT code, r²SCAN single point (28 atoms, 24 k-points): 42 s on 4 vCPUs (AMD EPYC).", "Our DFT code, HSE06 single point with band energies (28 atoms, 36 k-points, bands at 4 k-points): 11 min on 32 vCPUs (Intel Xeon).", "Our DFT code, r²SCAN single point with band energies (28 atoms, 54 k-points, bands at 4 k-points): 18 s on 16 vCPUs (Intel Xeon).", "Our DFT code, r²SCAN DFPT Γ-point phonons, permittivity and Born charges with their ground state (28 atoms, 54 k-points, further k-points of its own for the field's response): 6.0 min on 16 vCPUs (AMD EPYC).", "pydefect, finite-size charge corrections, 36 runs: 2 to 5 s each on 4 vCPUs, summing to 99 s.", "Its runs, timed or not, include those on the perfect crystal, and any on an element, but not those behind its hull of competing phases."]}}